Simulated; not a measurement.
{"formula": "Mg2Ni2Sn", "space_group": "Immm", "property": "relaxed structure and formation energy", "method": {"name": "r²SCAN", "program": "dft", "known_error": "On alloys and other crystals with few anions or none in our tests, it missed measured formation enthalpies by 0.05 eV per atom and volumes by 1.5% on average. Its competing phases and elements may have used any of our builds. Put on one zero, their energies agreed within 0.13 meV per atom in nine of ten, but about one magnetic run in fifty ended in another state."}, "notes": ["A learned potential took the relaxation's first steps, and DFT finished it. No distortion of lower symmetry was looked for, except any that an order of spins or orbitals brings, so the crystal may be unstable against one.", "The values with spin–orbit coupling rest on a further run, with no atom moved. All the others leave it out.", "The hull is built from a list of measured and predicted phases of these elements, in the same method. Most of those were relaxed by a learned potential and then loosely by DFT, which in a few left the potential's cell as it was.", "In our tests the cohesive energies of 22 transition metals missed by 0.4 eV per atom on average, and a compound carries its elements' errors in proportion.", "The states at the Fermi level are averaged over about 0.1 eV.", "The formation energy is relative to hcp Mg, ferromagnetic fcc Ni and grey Sn.", "Our list of phases has no other structure of this formula, so none was compared.", "r²SCAN puts grey tin, the reference for Sn, about 0.1 eV per atom too far below white tin, the metal (against the real difference in Mehl et al., arXiv:2010.07168). So a metal's formation energy can be about 0.1 eV too high for each Sn atom, as our fit to measured intermetallics also finds, with a wide scatter. That changes its energy above the hull only where elemental Sn is a competing phase."], "structure": {"cell": {"a": 4.129, "b": 5.207, "c": 7.695}, "sites": [["Mg", "4i", 0, 0, 0.3045], ["Ni", "4g", 0, 0.2726, 0], ["Sn", "2b", 0, 0.5, 0.5]], "relaxed_in": "r²SCAN", "before_relaxation": {"source": "a calculated one from the Alexandria database", "space_group": "Immm", "cell": {"a": 4.186, "b": 5.29, "c": 7.666}, "sites": [["Mg", "4i", 0, 0, 0.3054], ["Ni", "4g", 0, 0.2722, 0], ["Sn", "2b", 0, 0.5, 0.5]]}}, "values": {"formation_energy_eV_per_atom": -0.185, "energy_above_hull_meV_per_atom": 53, "cohesive_energy_eV_per_atom": 3.38, "band_gap_eV": 0.0, "states_at_fermi_level_per_eV_per_atom": 0.42, "unenhanced_sommerfeld_coefficient_mJ_per_K2_per_mol_of_atoms": 1.0, "density_g_per_cm3": 5.72, "volume_Å3_per_atom": 16.54, "magnetic_order": "none", "formation_energy_with_spin_orbit_eV_per_atom": -0.184, "band_gap_with_spin_orbit_eV": 0.0, "states_at_fermi_level_with_spin_orbit_per_eV_per_atom": 0.42, "dimensions_of_bonding": 3, "is_polar": false, "nearest_neighbours_Å": {"Ni–Ni": 2.37, "Ni–Sn": 2.51, "Mg–Ni": 2.74}, "neighbours": {"Mg": "6 Ni (2 at 2.74 and 4 at 2.82 Å), 4 Sn (2 at 3.01 and 2 at 3.12 Å) and 5 Mg (1 at 3.01 and 4 at 3.43 Å)", "Ni": "2 Ni at 2.37 and 2.84 Å, 2 Sn at 2.51 Å and 6 Mg (2 at 2.74 and 4 at 2.82 Å)", "Sn": "4 Ni at 2.51 Å and 8 Mg (4 at 3.01 and 4 at 3.12 Å) [distorted icosahedron]"}, "lowest_mixture_of_other_formulas": [{"formula": "Mg3Ni2Sn", "space_group": "Fd-3m", "share_of_atoms": 0.514, "formation_energy_eV_per_atom": -0.219, "structure_is_by_analogy": true}, {"formula": "Mg2Ni3Sn2", "space_group": "R3m", "share_of_atoms": 0.4, "formation_energy_eV_per_atom": -0.277, "structure_is_from": "OQMD"}, {"formula": "MgNi2", "space_group": "P6_3/mmc", "share_of_atoms": 0.086, "formation_energy_eV_per_atom": -0.167, "structure_is_from": "the Materials Project"}], "energy_above_that_mixture_meV_per_atom": 53}, "notes_on_the_results": {"notes": ["The relaxed crystal is itself among the listed phases, one from Alexandria.", "No lower state came from starting with parallel or opposed spins."]}, "run_times": {"relaxation_and_ground_state": ["The learned potential PET-OMat, first guess at the structure, which DFT may not use (5 atoms): 7 s on 4 vCPUs (AMD EPYC).", "r²SCAN single point, 10 runs: from 7 s (5 atoms, 540 k-points, light settings) to 18 s (10 atoms, 270 k-points, spin-polarised, light settings) on 4 vCPUs (AMD EPYC), summing to 2.1 min.", "r²SCAN single point, 2 runs (10 atoms, 288 k-points, spin-polarised, light settings): 10 to 11 s each on 16 vCPUs (AMD EPYC).", "r²SCAN relaxation (5 atoms, 576 k-points, 6 steps): 16 s on 4 vCPUs (AMD EPYC).", "r²SCAN single point with band energies (5 atoms, 576 k-points, bands at 463 k-points): 14 s on 4 vCPUs (AMD EPYC).", "r²SCAN single point with density of states (5 atoms, 7×7×7 k-mesh, 14×14×14 k-mesh for the density of states): 15 s on 4 vCPUs (AMD EPYC).", "r²SCAN+SOC single point with density of states (5 atoms, 7×7×7 k-mesh, 14×14×14 k-mesh for the density of states): 22 s on 16 vCPUs (AMD EPYC).", "Together these used 23 vCPU-minutes."]}}